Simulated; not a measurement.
{"formula": "AgAsO3", "space_group": "R-3", "property": "band gap", "method": {"name": "HSE06, without phonons or spin–orbit coupling, but for the values that name the coupling", "program": "dft", "known_error": "In our tests on 80 compounds of Cu or Ag, HSE06 missed the measured gap by 0.35 eV on average, and was usually too narrow."}, "notes": ["Coordinates of k are in the reciprocal axes of the conventional cell."], "caution": "The crystal's structure or ground state is in some doubt; see the notes after the results.", "structure": {"cell": {"a": 4.899, "c": 17.199}, "sites": [["Ag", "6c", 0, 0, 0.1451], ["As", "6c", 0, 0, 0.3355], ["O", "18f", 0.0034, 0.3855, 0.9397]], "relaxed_in": "r²SCAN", "starting_structure": "a calculated one from the Materials Project"}, "values": {"band_gap_eV": 2.21, "gap_type": "direct", "valence_top_at": "Γ", "conduction_bottom_at": "Γ", "least_direct_gap_eV": 2.21, "band_gap_with_spin_orbit_eV": 2.18}, "ground_state": {"method": "r²SCAN", "program": "dft", "energy_above_hull_meV_per_atom": 0, "band_gap_eV": 1.02, "magnetic_order": "none"}, "notes_on_the_results": {"notes": ["The valence bands are as high at a point near k = (0.1, −0.06, 0.21), to within 0.01 eV.", "The gap with spin–orbit coupling is HSE06's, less the 0.03 eV that the coupling takes from the gap in r²SCAN on this structure.", "The remaining notes are on the crystal's structure and ground state.", "Learned potentials relaxed some other structures of this formula and put them higher, and DFT didn't calculate them, so one may still be lower."]}, "run_times": {"this_property": ["HSE06 single point with band energies (10 atoms, 196 k-points, bands at 3 k-points): 30 s on 16 vCPUs (AMD EPYC).", "r²SCAN+SOC single point with band energies (10 atoms, 81 k-points, with a search for the band edges over many further k-points): 8 s on 16 vCPUs (AMD EPYC).", "Together these used 10 vCPU-minutes.", "Of these, the runs added for a study of the band edges with spin–orbit coupling (methods run: r²SCAN+SOC) used 2.1 vCPU-minutes.", "A calculation may also rest on runs that weren't added for it."]}}